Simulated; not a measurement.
{"formula": "Ba2BiInTe5", "space_group": "Cmc2_1", "property": "relaxed structure and formation energy", "method": {"name": "r²SCAN+rVV10", "program": "dft", "known_error": "On compounds with a large volume per atom in our tests, it missed measured formation enthalpies by 0.06 eV per atom and volumes by 1.7% on average. Its competing phases and elements may have used any of our builds. Put on one zero, their energies agreed within 0.13 meV per atom in nine of ten, but about one magnetic run in fifty ended in another state."}, "notes": ["A learned potential took the relaxation's first steps, and DFT finished it. No distortion of lower symmetry was looked for, except any that an order of spins or orbitals brings, so the crystal may be unstable against one.", "The values with spin–orbit coupling rest on a further run, with no atom moved. All the others leave it out. In our tests on four compounds of Pb, formation energies lay 0.12 eV per atom below measured enthalpies on average without the coupling, and 0.03 below with it.", "The hull is built from a list of measured and predicted phases of these elements, in the same method. Most of those were relaxed by a learned potential and then loosely by DFT, which in a few left the potential's cell as it was.", "Without spin–orbit coupling, which lowers free atoms of Tl, Pb, Bi and Po, the cohesive energy is too high.", "A label such as Ba1 counts that element's sites, in the structure's order.", "The formation energy is relative to bcc Ba, rhombohedral Bi, fcc In and trigonal Te.", "Our list of phases has no other structure of this formula, so none was compared.", "Its two gaps alone don't show whether spin–orbit coupling has inverted the bands.", "Without spin–orbit coupling, the gap in r²SCAN+rVV10 of a compound of Pb, Bi or Po can be far wider than the real one, as it is in PbTe and Bi₂Te₃.", "With spin–orbit coupling a gap in r²SCAN+rVV10 is usually too narrow, unless the bands are inverted, so it needn't be nearer the real one than the gap without."], "structure": {"cell": {"a": 4.601, "b": 20.481, "c": 14.047}, "sites": [["Ba", "4a", 0, 0.1135, 0], ["Ba", "4a", 0, 0.1278, 0.3732], ["Bi", "4a", 0, 0.2149, 0.6637], ["In", "4a", 0, 0.4377, 0.2452], ["Te", "4a", 0, 0.0473, 0.6294], ["Te", "4a", 0, 0.2837, 0.0166], ["Te", "4a", 0, 0.3086, 0.323], ["Te", "4a", 0, 0.3583, 0.6846], ["Te", "4a", 0, 0.4962, 0.916]], "relaxed_in": "r²SCAN+rVV10", "before_relaxation": {"source": "a calculated one from the Alexandria database", "space_group": "Cmc2_1", "cell": {"a": 4.649, "b": 20.896, "c": 14.165}, "sites": [["Ba", "4a", 0, 0.1132, 0], ["Ba", "4a", 0, 0.1268, 0.3722], ["Bi", "4a", 0, 0.215, 0.661], ["In", "4a", 0, 0.4362, 0.2412], ["Te", "4a", 0, 0.0497, 0.6239], ["Te", "4a", 0, 0.2817, 0.0128], ["Te", "4a", 0, 0.3083, 0.3195], ["Te", "4a", 0, 0.3572, 0.6839], ["Te", "4a", 0, 0.4974, 0.9124]]}}, "values": {"formation_energy_eV_per_atom": -1.175, "energy_above_hull_meV_per_atom": 0, "cohesive_energy_eV_per_atom": 3.64, "band_gap_eV": 1.11, "gap_is_direct": false, "least_direct_gap_eV": 1.16, "density_g_per_cm3": 6.2, "volume_Å3_per_atom": 36.77, "magnetic_order": "none", "formation_energy_with_spin_orbit_eV_per_atom": -1.146, "band_gap_with_spin_orbit_eV": 0.9, "least_direct_gap_with_spin_orbit_eV": 0.9, "dimensions_of_bonding": 3, "is_polar": true, "nearest_neighbours_Å": {"In–Te": 2.76, "Bi–Te": 2.95, "Ba–Te": 3.48}, "neighbours": {"Ba1 and Ba2": "8 Te at 3.48 to 3.96 Å", "Bi": "6 Te at 2.95 to 3.47 Å [BiTe₆ octahedron, uneven bonds, angles 85 to 96°]", "In": "4 Te (1 at 2.76, 2 at 2.83 and 1 at 2.86 Å) [InTe₄ tetrahedron, angles 97 to 117°]", "Te1": "2 In at 2.83 Å (109° apart), 1 Bi at 3.47 Å and 2 Ba at 3.76 and 3.96 Å", "Te2": "2 Bi at 3.09 Å (96° apart) and 3 Ba (1 at 3.49 and 2 at 3.55 Å)", "Te3": "1 In at 2.86 Å, 2 Bi at 3.24 Å and 3 Ba (2 at 3.74 and 1 at 3.77 Å)", "Te4": "1 Bi at 2.95 Å and 4 Ba (2 at 3.51 and 2 at 3.52 Å)", "Te5": "1 In at 2.76 Å and 4 Ba (2 at 3.48 and 2 at 3.53 Å)"}, "lowest_mixture_of_other_formulas": [{"formula": "BaIn2Te4", "space_group": "Cccm", "share_of_atoms": 0.389, "formation_energy_eV_per_atom": -0.959, "structure_is_from": "the Materials Project"}, {"formula": "BaTe", "space_group": "Fm-3m", "share_of_atoms": 0.333, "formation_energy_eV_per_atom": -2.114, "structure_is_from": "the Materials Project"}, {"formula": "Bi2Te3", "space_group": "R-3m", "share_of_atoms": 0.278, "formation_energy_eV_per_atom": -0.268, "structure_is_from": "the Materials Project"}], "energy_above_that_mixture_meV_per_atom": -23}, "notes_on_the_results": {"notes": ["Through its 8 Te, Ba1 shares faces with 3 Ba, edges with 3 Ba, 3 Bi and 2 In, and corners with 4 Ba, 3 Bi and 2 In. Through its 8 Te, Ba2 shares faces with 3 Ba and 1 Bi, edges with 3 Ba and 2 Bi, and corners with 4 Ba, 2 Bi and 5 In. Through its 6 Te, Bi shares a face with 1 Ba, edges with 5 Ba, 2 Bi and 2 In, and corners with 5 Ba. Through its 4 Te, In shares edges with 2 Ba and 2 Bi, and corners with 7 Ba and 2 In (In–Te–In 109°).", "The relaxed crystal is itself among the listed phases, one from Alexandria.", "No moments survive from a start with parallel spins.", "The band gap is indirect, from a point near k = (0.23, 1, 0) to Γ. The least direct gap lies at Γ. Here k is in the reciprocal axes of the conventional cell."]}, "run_times": {"relaxation_and_ground_state": ["The learned potential PET-MAD, first guess at the structure, which DFT may not use (18 atoms): 16 s on 4 vCPUs (AMD EPYC).", "r²SCAN+rVV10 single point, 2 runs (18 atoms): 27 s (10 k-points) and 73 s (20 k-points, spin-polarised) on 4 vCPUs (AMD EPYC).", "r²SCAN+rVV10 relaxation, 2 runs (18 atoms): 27 s (81 k-points, 2 steps) and 35 s (20 k-points, 8 steps) on 16 vCPUs (AMD EPYC).", "r²SCAN+rVV10 single point with band energies, 3 runs (18 atoms, 20 k-points): from 17 s (bands at 10 k-points) to 26 s (bands at 27 k-points) on 16 vCPUs (AMD EPYC), summing to 65 s.", "r²SCAN+rVV10+SOC single point with band energies, 2 runs (18 atoms, 10 k-points): 49 s (bands at 9 k-points) and 54 s (with a search for the band edges over many further k-points) on 16 vCPUs (AMD EPYC).", "Together these used 69 vCPU-minutes."]}}